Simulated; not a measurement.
{"formula": "SrSbS2F", "space_group": "P4/nmm", "property": "spin–orbit splittings at the band edges", "method": {"name": "r²SCAN with spin–orbit coupling", "program": "dft", "known_error": "In our tests on 11 semiconductors with no atom heavier than tellurium, r²SCAN's split-off energies were typically 5% under the measured ones (in Carrier and Wei, arXiv:cond-mat/0403409), while its gaps are usually too narrow, and its spin splittings have had only one test against measurement (Sakano et al., arXiv:1205.3005)."}, "notes": ["The bands, and so the gap, were made self-consistent with spin–orbit coupling, with no atom moved.", "The crystal has an inversion, which with time reversal keeps every level twofold, so no band's spins are split."], "caution": "The crystal's structure or ground state is in some doubt; see the notes after the results.", "structure": {"origin_choice": 2, "cell": {"a": 3.967, "c": 13.76}, "sites": [["Sr", "2c", 0.25, 0.25, 0.1061], ["Sb", "2c", 0.25, 0.25, 0.6329], ["S", "2c", 0.25, 0.25, 0.3824], ["S", "2c", 0.25, 0.25, 0.8059], ["F", "2a", 0.75, 0.25, 0]], "relaxed_in": "r²SCAN+rVV10", "starting_structure": "a calculated one from the Open Quantum Materials Database"}, "values": {"r²SCAN_gap_without_the_coupling_eV": 0.28, "r²SCAN_gap_with_the_coupling_eV": 0.19, "valence_spin_splitting_meV": 0, "valence_spin_splitting_coefficient_α_eV_Å": 0, "conduction_spin_splitting_meV": 0, "conduction_spin_splitting_coefficient_α_eV_Å": 0}, "ground_state": {"method": "r²SCAN+rVV10", "program": "dft", "energy_above_hull_meV_per_atom": 38, "magnetic_order": "none"}, "notes_on_the_results": {"notes": ["Without the coupling, neither edge is a threefold level that lies clear of the other bands, so no split-off energy is given.", "The remaining notes are on the crystal's structure and ground state.", "The crystal lies 38 meV per atom above another structure of this formula, one from OQMD in space group P-1.", "In r²SCAN+rVV10, a gap as narrow as this crystal's is often half the real one, or less."]}, "run_times": {"this_property": ["r²SCAN single point, 2 runs (10 atoms): 7 s (50 k-points) and 8 s (196 k-points) on 4 vCPUs (AMD EPYC).", "r²SCAN single point with band energies, 6 runs (10 atoms, 128 k-points): from 8 s (bands at 12 k-points) to 14 s (bands at 72 k-points) on 4 vCPUs (AMD EPYC), summing to 61 s.", "r²SCAN+SOC single point with band energies (10 atoms, 64 k-points, with a search for the band edges over many further k-points): 12 s on 16 vCPUs (AMD EPYC).", "Together these used 8.3 vCPU-minutes."]}}